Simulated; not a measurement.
{"formula": "Cu2FeTi3S8", "space_group": "R-3m", "property": "relaxed structure and formation energy", "method": {"name": "r²SCAN", "program": "dft", "known_error": "On magnetic metals in our tests, it missed measured formation enthalpies by 0.08 eV per atom and volumes by 2% on average. Its competing phases and elements may have used any of our builds. Put on one zero, their energies agreed within 0.13 meV per atom in nine of ten, but about one magnetic run in fifty ended in another state."}, "notes": ["A learned potential took the relaxation's first steps, and DFT finished it. No distortion of lower symmetry was looked for, except any that an order of spins or orbitals brings, so the crystal may be unstable against one.", "The hull is built from a list of measured and predicted phases of these elements, in the same method. Most of those were relaxed by a learned potential and then loosely by DFT, which in a few left the potential's cell as it was.", "In our tests the cohesive energies of 22 transition metals missed by 0.4 eV per atom on average, and a compound carries its elements' errors in proportion.", "The states at the Fermi level are averaged over about 0.1 eV.", "A label such as S1 counts that element's sites, in the structure's order.", "Our list of phases has no other structure of this formula, so none was compared.", "The relaxed crystal is itself among the listed phases, one from the Materials Project.", "Without a U, r²SCAN can turn an insulating sulfide or selenide with moments into a metal, as r²SCAN did GaV₄S₈ in our tests, though most such metals had no gap in HSE06 either.", "r²SCAN can give a metal moments that are too large, or that the real one lacks, and can choose the wrong order."], "caution": "Some of these results are doubtful; see the notes after them.", "structure": {"cell": {"a": 7.035, "c": 17.372}, "sites": [["Cu", "6c", 0, 0, 0.3765], ["Fe", "3a", 0, 0, 0], ["Ti", "9d", 0.5, 0, 0.5], ["S", "6c", 0, 0, 0.2462], ["S", "18h", 0.1596, 0.8404, 0.0861]], "relaxed_in": "r²SCAN", "before_relaxation": {"source": "a calculated one from the Materials Project", "space_group": "R-3m", "cell": {"a": 6.972, "c": 17.07}, "sites": [["Cu", "6c", 0, 0, 0.3763], ["Fe", "3a", 0, 0, 0], ["Ti", "9d", 0.5, 0, 0.5], ["S", "6c", 0, 0, 0.2456], ["S", "18h", 0.1558, 0.8442, 0.0812]]}}, "values": {"formation_energy_eV_per_atom": -1.14, "energy_above_hull_meV_per_atom": 16, "cohesive_energy_eV_per_atom": 4.72, "band_gap_eV": 0.0, "states_at_fermi_level_per_eV_per_atom": 0.41, "unenhanced_sommerfeld_coefficient_mJ_per_K2_per_mol_of_atoms": 0.96, "density_g_per_cm3": 3.9, "volume_Å3_per_atom": 17.73, "magnetic_order": "antiferromagnetic", "kind_of_order_is_decided_in_this_method": true, "net_moment_μB_per_formula_unit": 0.0, "dimensions_of_bonding": 3, "is_polar": false, "nearest_neighbours_Å": {"Cu–S": 2.24, "Ti–S": 2.43, "Fe–S": 2.45}, "neighbours": {"Cu": "4 S (3 at 2.24 and 1 at 2.26 Å) [CuS₄ tetrahedron]", "Fe": "6 S at 2.45 Å [FeS₆ octahedron, angles 87 to 93°]", "Ti": "6 S (4 at 2.43 and 2 at 2.46 Å) [TiS₆ octahedron]", "S1": "1 Cu at 2.26 Å and 3 Ti at 2.46 Å", "S2": "1 Cu at 2.24 Å, 2 Ti at 2.43 Å and 1 Fe at 2.45 Å"}, "shortest_distances_of_other_pairs_Å": {"Ti–Ti": 3.52, "Fe–Ti": 3.54}, "lowest_mixture_of_other_formulas": [{"formula": "CuTi4S8", "space_group": "F-43m", "share_of_atoms": 0.464, "formation_energy_eV_per_atom": -1.427, "structure_is_by_analogy": true}, {"formula": "CuFeS2", "space_group": "I-42d", "share_of_atoms": 0.286, "formation_energy_eV_per_atom": -0.539, "structure_is_from": "the Materials Project"}, {"formula": "CuTi2S4", "space_group": "Fd-3m", "share_of_atoms": 0.25, "formation_energy_eV_per_atom": -1.359, "structure_is_from": "the Materials Project"}], "energy_above_that_mixture_meV_per_atom": 16}, "notes_on_the_results": {"notes": ["Through its 4 S, Cu shares corners with 3 Fe and 9 Ti. Through its 6 S, Fe shares edges with 6 Ti, and corners with 6 Cu. Through its 6 S, Ti shares edges with 2 Fe and 4 Ti, and corners with 6 Cu.", "The formation energy is relative to fcc Cu, ferromagnetic bcc Fe, ω-Ti (lower in r²SCAN than its usual form) and orthorhombic S₈.", "In its magnetic order, a distortion strains the crystal by up to 0.3% and shifts atoms by up to 0.01 Å, which is averaged out in the structure that is given."]}, "run_times": {"relaxation_and_ground_state": ["The learned potential PET-OMat, first guess at the structure, which DFT may not use (14 atoms): 9 s on 4 vCPUs (AMD EPYC).", "r²SCAN single point, 5 runs (14 atoms): from 13 s (6×6×6 k-mesh, light settings) to 20 s (4×4×4 k-mesh, spin-polarised, light settings) on 4 vCPUs (AMD EPYC), summing to 81 s.", "r²SCAN single point, 8 runs (spin-polarised): from 10 s (14 atoms, 6×6×6 k-mesh, light settings) to 1.7 min (28 atoms, 216 k-points) on 16 vCPUs (AMD EPYC), summing to 4.1 min.", "r²SCAN relaxation, 3 runs: from 13 s (14 atoms, 196 k-points, 6 steps) to 67 s (28 atoms, 90 k-points, spin-polarised, 4 steps) on 16 vCPUs (AMD EPYC), summing to 1.7 min.", "r²SCAN single point with band energies (28 atoms, 216 k-points, bands at 160 k-points, spin-polarised): 2.4 min on 16 vCPUs (AMD EPYC).", "Together these used 2.3 vCPU-hours."]}}